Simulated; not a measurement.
{"formula": "Nb", "space_group": "Im-3m", "property": "dilute substitutional solute", "of": {"solute": "Sb"}, "method": {"name": "r²SCAN supercell, relaxed in a fixed cell and corrected for its strain", "program": "dft", "known_error": "In pure non-magnetic metals, plain r²SCAN missed 22 measured heats of solution by 0.13 eV on average and up to 0.5, 32 changes of volume by 0.6 Å³ and up to 3.8, with transition metals' the worst, and 18 bindings with a vacancy by 0.07 eV and up to 0.2, and all three heats at saturation were 0.3 to 0.7 eV too high."}, "notes": ["One atom of Sb took the place of one of Nb in a supercell of 54 atoms that repeats every 9.9 Å, and the atoms were relaxed in the fixed cell.", "No site between the atoms was calculated. Each relaxation kept its starting symmetry, so a lower form with less would have been missed. Zero-point motion and the entropy of vibrations are left out."], "structure": {"cell": {"a": 3.302}, "sites": [["Nb", "2a", 0, 0, 0]], "relaxed_in": "r²SCAN", "starting_structure": "a measured one from the Crystallography Open Database"}, "values": {"replaces": "Nb", "heat_of_solution_from_its_element_eV": -1.07, "heat_of_solution_at_saturation_eV": 0.38, "change_of_volume_Å3_per_solute_atom": 2.4, "strongest_binding_with_a_neighbouring_vacancy_eV": 0.57}, "ground_state": {"method": "r²SCAN", "program": "dft", "energy_above_hull_meV_per_atom": 0, "magnetic_order": "none"}, "notes_on_the_results": {"notes": ["Its heat of solution is −1.07 eV, counted from rhombohedral Sb (space group R-3m), so dissolving it gives off heat. At saturation the heat is 0.38 eV, with a chemical potential, counted from the element at 0 K, of −1.46 eV for Sb, in equilibrium with solid Nb₃Sb from the Materials Project. The higher that is, the less dissolves.", "Relaxing moves the nearest atoms: 14 Nb by 0.02 Å outwards on average. By the cell's stress and the host's bulk modulus, each atom of Sb would swell the crystal by 2.4 Å³, or 13% of a mean atom's volume. No moment was put on the solute.", "Its binding energy with a vacancy of Nb at 2.86 Å is 0.57 eV, so they attract. There the Sb moves 0.14 Å towards the empty site. With other neighbours it is 0.31 eV for Nb at 3.30 Å. Each is counted from the solute and the vacancy in cells of their own, with every cell corrected for its strain."]}, "run_times": {"this_property": ["Choice of a supercell: 4 s on 16 vCPUs (AMD EPYC).", "r²SCAN single point, 3 runs (1 atom, 6,912 k-points): 3 to 5 s each on 4 vCPUs (AMD EPYC), summing to 12 s.", "r²SCAN single point, 8 runs: from 23 s (53 atoms, 3×3×3 k-mesh, spin-polarised) to 1.8 min (53 atoms, 128 k-points) on 16 vCPUs (AMD EPYC), summing to 7.2 min.", "r²SCAN relaxation in a fixed cell, 8 runs (3×3×3 k-mesh): from 14 s (54 atoms, 4 steps) to 54 s (53 atoms, 6 steps) on 16 vCPUs (AMD EPYC), summing to 4.1 min.", "Together these used 3.0 vCPU-hours.", "Its runs, timed or not, include those on the perfect crystal, but not any shared ones behind its elements' energies and its competing phases."]}}